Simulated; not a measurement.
{"formula": "Ca3Al2P4", "space_group": "C2/c", "property": "point defect", "of": {"defect": "Mg on Al's site"}, "method": {"name": "HSE06 supercell at one k-point, with the atoms held where r²SCAN left them after a search in PBEsol, and corrected for its size", "program": "VASP 6.6.1, with our DFT code for the band gap and the permittivities, and pydefect 0.10.1 for the correction", "known_error": "Only two deep acceptors' levels were checked, which were 0.06 and 0.13 eV deeper than measured."}, "notes": ["Charges from +1 to −1 were calculated, in a supercell of 54 atoms whose images lie 9.8 Å apart. There, at one mean-value k-point, away from Γ, VASP relaxed nine defect structures with PBEsol, and then, with r²SCAN, the best at each charge that the defect held. A relaxation stops, often at its first step in the second functional, once it is predicted to gain under 4 meV more in the first or 8 meV in the second, and that gain is counted. One that runs out of steps may have up to 50 meV left. The size correction (after Kumagai and Oba) uses a static permittivity of 14 to 22 by axis.", "Only the nearest neighbours are listed, so longer bonds may be left out.", "A shallow level's depth isn't the hybrid's own, since the model takes its mass and permittivity from the study in r²SCAN.", "The remaining notes are on the crystal's structure and ground state.", "The gap in r²SCAN is typically 20 to 30% too narrow, by our tests."], "caution": "Some of these results are doubtful; see the notes after them.", "values": {"host_band_gap_eV": 1.93, "stable_charges": [0, -1], "transition_levels": [{"charges": "0/-1", "above_valence_band_eV": 0.02, "below_conduction_band_eV": 1.91, "kind": "shallow acceptor"}]}, "structure": {"cell": {"a": 12.631, "b": 9.821, "c": 6.46, "beta": 90.39}, "sites": [["Ca", "4e", 0, 0.0986, 0.25], ["Ca", "8f", 0.1206, 0.3708, 0.972], ["Al", "8f", 0.2037, 0.124, 0.5892], ["P", "8f", 0.1136, 0.3281, 0.4765], ["P", "8f", 0.1558, 0.0859, 0.9359]], "relaxed_in": "r²SCAN", "starting_structure": "a calculated one from the Materials Project"}, "ground_state": {"method": "r²SCAN", "program": "our DFT code", "energy_above_hull_meV_per_atom": 0, "magnetic_order": "none"}, "notes_on_the_results": {"notes": ["VASP then ran HSE06 on three of the defect's structures and on the perfect cell, with the atoms held. Those are the states that were stable in r²SCAN or might become so, and the hybrid hasn't tested any other charge. The valence-band top is the perfect cell's highest level, moved by r²SCAN's step from its k-point to the true top, and the gap of 1.9 eV is HSE06's by our DFT code.", "As the Fermi level rises through the gap, the defect's charge goes from 0 to −1. (0/−1) is shallow: no deeper state of its hole was found, and a hydrogen-like model with a calculated band mass of 0.4 free-electron masses binds it by roughly 0.021 eV. No positive state was found to be stable in the gap (though the crossing (+1/−1) lies only 0.19 eV inside the valence band).", "Counting from the valence-band top, the study from r²SCAN's energies, in the same gap, has (0/−1) shallow, about 0.021 eV from the valence-band top by a hydrogen-like model.", "At a charge of −1, it has 4 P at 2.47 to 2.53 Å and 1 Al at 2.94 Å, where Al had 4 P at 2.35 to 2.41 Å and 1 Al at 2.97 Å.", "In HSE06 some of the charge is in a band at a charge of 0, so that state is left out.", "These further numbers aren't settled. A state at a charge of 0 isn't counted, since some of the charge is in a band. If it is counted, then by HSE06's own states, at +1, 0 and −1, (0/−1) lies 0.04 eV inside the valence band. The energy of so spread a hole depends on the cell. At its one k-point, the perfect crystal's highest filled level lies 0.31 eV below the valence-band top, and the hole gains up to 0.11 eV by exchange with itself."]}, "run_times": {"this_property": ["Our DFT code, r²SCAN single point (18 atoms, 24 k-points): 9 s on 4 vCPUs (Intel Xeon Platinum 8375C).", "Our DFT code, HSE06 single point with band energies (18 atoms, 36 k-points, bands at 1 k-point): 3.3 min on 16 vCPUs (AMD EPYC).", "Our DFT code, r²SCAN single point with band energies (18 atoms, 50 k-points, bands at 4 k-points): 17 s on 4 vCPUs (Intel Xeon 6975P-C).", "Our DFT code, r²SCAN DFPT Γ-point phonons, permittivity and Born charges with their ground state (18 atoms, 48 k-points, further k-points of its own for the field's response): 5.5 min on 4 vCPUs (Intel Xeon 6975P-C).", "pydefect, finite-size charge corrections, 10 runs: 2 to 3 s each on 4 vCPUs (AMD EPYC), summing to 29 s.", "Its runs, timed or not, include those on the perfect crystal, and the semilocal search for the defect's structures."]}}